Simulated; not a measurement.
{"formula": "WMo3S8", "space_group": "P-6m2", "property": "core-level shift in X-ray photoemission", "of": {"line": "S 2p", "reference": "2H-TaS₂, in space group 194"}, "method": {"name": "r²SCAN without spin–orbit coupling, with a core electron taken out of one atom in a supercell of 108 atoms, and the valence electrons relaxed (ΔSCF). Our own script subtracts the reference crystal's result", "program": "VASP 6.6.1, with our DFT code and pydefect 0.10.1 for a charged supercell's images", "known_error": "In our tests on 31 lines of mostly covalent crystals with a gap and no oxygen or halogen, it missed the measured shifts by 0.3 eV on average, usually too high, and by about 0.9 in diamond, AlN and ZnS, while in ionic oxides most shifts were about 1 eV too high."}, "notes": ["The hole leaves the supercell charged. The screening part includes a correction of −0.07 eV for its periodic images, with the electrons' permittivity of 5.7 to 14.3 that our DFT code gives in r²SCAN.", "Counted from the valence band's top, as the known error's measurements of such crystals are too, a shift tells as much of that top as of the atom's charge. Counted from the Fermi level, as most spectra are, the line would lie higher by up to that top's real distance from the conduction band. The top is r²SCAN's, whose error differs between kinds of state, so a small shift between two crystals with unlike tops may be the functional's.", "The sites of S are numbered as the structure lists them, and a value without a site is the mean over its atoms.", "A positive shift is a higher binding energy than the reference's. The initial-state part is from the level's depth in the ground state, and the screening part is positive where the hole is screened less well than in the reference. Satellites, vibrations and surfaces are left out.", "The level's depth is from the crystal's own cell, and the screening part from two runs of the supercell with the same settings, with the hole and without. There the hole's atom is a species of its own, and the others may have softer PAW files.", "The reference was calculated at its measured structure."], "caution": "The crystal's structure or ground state is in some doubt; see the notes after the results.", "structure": {"cell": {"a": 3.172, "c": 24.897}, "sites": [["W", "1a", 0, 0, 0], ["Mo", "1b", 0, 0, 0.5], ["Mo", "2h", "1/3", "2/3", 0.2503], ["S", "2g", 0, 0, 0.1878], ["S", "2g", 0, 0, 0.3128], ["S", "2h", "1/3", "2/3", 0.0627], ["S", "2h", "1/3", "2/3", 0.4375]], "relaxed_in": "r²SCAN+rVV10", "starting_structure": "a calculated one from the Alexandria database"}, "values": {"binding_energy_from_the_valence_band_top_eV": 161.91, "binding_energy_shift_eV": 1.1, "initial_state_part_eV": 0.85, "screening_part_eV": 0.24, "binding_energy_from_the_valence_band_top_by_site_eV": {"S1": 161.88, "S2": 161.88, "S3": 162.0, "S4": 161.87}, "binding_energy_shift_by_site_eV": {"S1": 1.07, "S2": 1.07, "S3": 1.19, "S4": 1.06}, "initial_state_part_by_site_eV": {"S1": 0.86, "S2": 0.86, "S3": 0.83, "S4": 0.86}, "screening_part_by_site_eV": {"S1": 0.21, "S2": 0.2, "S3": 0.36, "S4": 0.2}, "counted_from": "the valence band's top", "reference_counted_from": "the Fermi level"}, "ground_state": {"method": "r²SCAN+rVV10", "program": "our DFT code", "energy_above_hull_meV_per_atom": 0, "magnetic_order": "none"}, "notes_on_the_results": {"notes": ["The remaining notes are on the crystal's structure and ground state.", "The crystal's relaxation began in space group P3m1 with 12 atoms in the primitive cell, and ended within 0.03 Å of the higher symmetry of space group P-6m2.", "At its size, the gap in r²SCAN+rVV10 is typically 20 to 40% too narrow, by our tests, and can be under half the real one."]}, "run_times": {"this_property": ["Our DFT code, r²SCAN DFPT permittivity and Born charges with their ground state (12 atoms, 242 k-points, further k-points of its own for the field's response): 22 s on 16 vCPUs (AMD EPYC).", "pydefect, image-charge correction: 2 s on 4 vCPUs (AMD EPYC).", "Its runs, timed or not, include those on its reference."]}}